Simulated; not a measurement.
{"fragment": "AlH(CH3)2Br", "formula": "AlC2H7Br", "face": "γ-TiAl(110)", "about": "Part of a network of reactions for the thermal atomic layer deposition of TiAl on itself. The slab was cut from the crystal at rev-vdW-DF2's lattice (a = 2.808, c = 4.064 Å), and is 8.4 Å thick, with its lowest 57% of atoms held and Al outermost. Its indices are those of the usual four-atom cell, whose a is √2 times that one. In rev-vdW-DF2 it had the lowest surface energy, by only 1 to 3%, of 8 endings of 5 low-index faces that aren't polar, each in its smallest cell, at chemical potentials midway between those of the film's equilibria with its two neighbouring solids. In rev-vdW-DF2's tests of this slab with Cl, CO and an adatom, a finer k-mesh than the energies' moved an energy of adsorption by up to 0.02 eV (1.3%), a wider cell (where the site was the same) by 0.02 eV (1.4%), and more held layers by 0.09 eV (6.0%), where the percentages are of those energies' mean size. The film is taken to be this form of the crystal, though it may grow in another, or be amorphous. The clean slab has no moment in rev-vdW-DF2, but r²SCAN+rVV10 has a magnetic state that is 5 meV an atom lower, which isn't used.", "method": "Plane-wave PAW DFT. rev-vdW-DF2 made the structures and vibrations, from starts that learned potentials proposed, and r²SCAN+rVV10, optB88-vdW and RPBE are single points on those structures. optB88-vdW is close kin to rev-vdW-DF2, so their agreement shows little, and RPBE has no dispersion, so it binds large fragments too weakly. A star marks what is adsorbed. Each fragment is alone in its cell on a clean face, where a film that grows is crowded and rough. Energies are electronic, with no zero-point energy unless they say so. The slab is Al48Ti36, with its lowest 48 atoms held, in a cell of 1.37 nm² by 27.5 Å, with a dipole correction. Its k-mesh is 2×2 shifted for structures and 3×3 for energies, which are extrapolated from a Gaussian smearing of 0.2 eV. Each energy had a search for lower electronic states. rev-vdW-DF2's also tested for a magnet, and the other methods have spin only where it found one. Free molecules and solids were relaxed in rev-vdW-DF2 too, in cells and meshes of their own, and each method has one cutoff for them and the slab. Atoms count as bonded within 1.22 times the sum of their covalent radii plus 0.1 Å, and hollows of different stacking aren't told apart. Wavenumbers are with the slab held still, so by the reduced mass the stretch of a bond to one of its atoms is too low, by up to about half where that atom is much the lighter.", "search": "The learned potential PET-MAD relaxed 112 starts, which were made by docking it at random sites. It then tried 64 changes to the lowest. Another learned potential relaxed 144 more starts. DFT relaxed 7 of the proposed structures.", "known_errors": ["Against 9 binding energies of H, O and small molecules on Ru, Rh and Ir, derived from measurements, the mean absolute error was 0.33 eV (29% of the mean size) in rev-vdW-DF2, 0.49 (43%) in r²SCAN+rVV10, 0.33 (29%) in optB88-vdW and 0.29 (25%) in RPBE. In rev-vdW-DF2, all of them were too strong. RPBE's error is mostly that of NH₃ and two alkanes, which it binds too weakly or not at all. In rev-vdW-DF2, 7 differences between them of over 0.2 eV (0.61 on average) were 25% off, and 100% had the right sign. So rev-vdW-DF2 missed our pass mark (0.2 eV and 25%, with differences under 50% off and 85% right in sign). Trends between faces are barely tested. No measured case had a halogen, a precursor or a large ligand, or was on Mo or a compound.", "In all 26 whole reactions that were checked against tabulated enthalpies (of metal halides, carbonyls and RuO₄), all four methods put the way from the gaseous precursor to the film too far uphill, by a mean 1.6 to 1.9 eV a molecule (47% to 57% of the mean size). Their spread doesn't show this error, and how it's shared among the steps is unknown.", "A random 75 early fragments were searched again, about three times as hard and from another seed. In rev-vdW-DF2 that found a state over 0.1 eV lower (3% of a mean formation energy) in 6 of them, by at most 0.8 eV. The larger ones among them had had about 50 to 65 starts on PET-MAD, where later ones have 112."], "first_starts_that_became_something_else_on_PET-MAD": {"Al(CH3)2Br* + H*": 35, "AlH(CH3)2* + Br*": 16, "AlH(CH3)Br* + CH3*": 4, "AlH(CH3)* + CH3* + Br*": 1}, "formation_energy_eV": {"reaction": "Al(solid) + HBr(g) + 2 CH4(g) → AlH(CH3)2Br* + H2(g)", "rev-vdW-DF2": -1.28, "r²SCAN+rVV10": -1.48, "optB88-vdW": -1.44, "RPBE": -0.12, "range": "1.36 eV, 126% of their mean size (0.20 eV without RPBE)", "signs": "agree"}, "in_rev-vdW-DF2": {"bonded": "Al to 4 Al and 1 Ti; C to 1 Al (×2); H to 2 Ti", "bonds_to_the_slab_Å": {"Al1–Al(s)": [2.75, 2.76, 2.99, 3.01], "Al1–Ti(s)": [2.78], "C3–Al(s)": [2.24], "C7–Al(s)": [2.21], "H11–Ti(s)": [1.86, 1.89]}, "own_bonds_Å": {"Al1–Br2": 2.38, "Al1–C3": 2.17, "Al1–C7": 2.18}, "bader_charge_e": -1.76, "bader_charges_e": {"Al1": 1.58, "Br2": -0.79, "C3": -0.89, "C7": -0.89}, "work_function_eV": {"clean": 4.29, "with_it": 4.3}, "d_band_centre_of_the_bonded_atoms_when_clean_eV": 1.13, "largest_move_of_a_slab_atom_Å": 0.26, "wavenumbers_cm-1": "19 49 88 93 155 163 188 202 225 247 292 327 355 389 397 500 557 621 652 1179 1198 1217 1310 1373 1381 1392 1400 2883 2888 2925 2928 3013 3018", "poses_and_their_eV_above_it_on_the_structures_mesh": [["Al to 4 Al and 1 Ti; C to 1 Al (×2); H to 2 Ti", 0.0], ["Al to 2 Al and 2 Ti; Br to 2 Al and 2 Ti; C to 1 Al; H to 1 Al and 1 Ti", 0.17], ["Br to 1 Al; H to 1 Al", 0.21]], "structure_Å": "Al1 0.00 0.00 1.51; Br2 0.08 -1.85 2.99; C3 1.50 1.30 2.37; H4 1.24 0.71 3.27; H5 1.17 2.33 2.55; H6 2.61 1.28 2.45; C7 -1.57 1.24 2.39; H8 -2.68 1.21 2.45; H9 -1.25 2.26 2.63; H10 -1.31 0.59 3.25; H11 -0.09 1.28 -0.08; Ti(s) -0.02 -0.16 -1.27; Al(s) 2.10 1.23 0.22; Al(s) -2.12 1.23 0.24; Al(s) 2.02 -1.59 -0.03; Al(s) -2.04 -1.59 -0.03; Ti(s) -0.01 2.65 -1.37"}, "doubts": ["Some of these results are doubtful; see the notes after them."], "notes_on_the_results": {"doubts": ["It is 0.21 eV higher in rev-vdW-DF2 in the lowest pose found with no bond past the usual limit.", "In DFT 2 of its 7 starts didn't stay whole, and the lowest of those became Al(CH3)2Br* + H*, so this minimum may be a high and short-lived one, whose energy is no guide to how strongly the face binds it."]}, "run_times": ["a search for a fragment's poses with the learned potential PET-MAD (95 atoms): 565 s on 16 vCPUs (AMD EPYC).", "relaxations with a learned potential, and not DFT (95 atoms): 26 s on one shared H100.", "rev-vdW-DF2 relaxation of a slab, 8 runs (84 to 95 atoms): 24 to 507 s each on 16 vCPUs (AMD EPYC, Intel Xeon).", "rev-vdW-DF2 single point on a slab, with a search for lower electronic states, 3 runs (84 to 95 atoms): 22 to 343 s each on 16 vCPUs (AMD EPYC).", "r²SCAN+rVV10 single point on a slab, with a search for lower electronic states, 2 runs (84 to 95 atoms): 122 to 257 s each on 16 vCPUs (AMD EPYC, Intel Xeon).", "optB88-vdW single point on a slab, with a search for lower electronic states, 2 runs (84 to 95 atoms): 37 to 83 s each on 16 vCPUs (AMD EPYC, Intel Xeon).", "RPBE single point on a slab, with a search for lower electronic states, 2 runs (84 to 95 atoms): 27 to 40 s each on 16 vCPUs (AMD EPYC).", "rev-vdW-DF2 force constants of an adsorbate by finite differences in the DFT code, 2 runs (95 atoms): 640 to 769 s each on 16 vCPUs (AMD EPYC, Intel Xeon)."]}